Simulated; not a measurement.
{"formula": "In2SbAs", "space_group": "P-4m2", "property": "vacancy", "of": {"defect": "Sb vacancy", "charge": 0}, "method": {"name": "r²SCAN+rVV10 supercell, relaxed in a fixed cell", "program": "dft", "known_error": "In 25 pure metals the vacancy's energy was 0.3 eV from the measured one on average and up to 1.1 eV off; no alloy or metallic compound was checked, and of magnetic compounds only two oxides, whose O vacancies were 0.3 and 0.9 eV too high."}, "notes": ["It is in a supercell of 48 atoms that repeats every 11.8 Å.", "Its cell was run without spin, so no moment was looked for. The defect shifts the Fermi level of so small a cell, so the energy can lie 0.5 eV above a lone defect's.", "In the compound the chemical potential of Sb is at most its element's, and wherever it is lower, the vacancy costs less by as much.", "The values leave out spin–orbit coupling."], "caution": "The crystal's structure or ground state is in some doubt; see the notes after the results.", "structure": {"cell": {"a": 4.456, "c": 6.309}, "sites": [["In", "2g", 0, 0.5, 0.2669], ["Sb", "1a", 0, 0, 0], ["As", "1c", 0.5, 0.5, 0.5]], "relaxed_in": "r²SCAN+rVV10", "starting_structure": "an ordered model of a disordered alloy, made by putting other elements into a structure from the Materials Project or the Crystallography Open Database and relaxing it with the learned potential PET-OMat"}, "values": {"formation_energy_with_its_atom_put_in_its_element_eV": 2.22, "the_same_with_no_atom_moved_eV": 3.14, "element_as": "rhombohedral Sb (space group R-3m)", "change_of_net_moment_muB": null}, "ground_state": {"method": "r²SCAN+rVV10", "program": "dft", "energy_above_hull_meV_per_atom": 23, "magnetic_order": "none"}, "notes_on_the_results": {"notes": ["Relaxing moves the nearest atoms: 4 In by 0.45 Å inwards on average. The distances that shorten by 0.4 Å or more, to under 3.6 Å, are 2 In–In from 4.46 to 3.15 Å.", "A learned potential (PET-OMat) gave DFT its first guess, and found no other low minimum by pushing the atoms around this vacancy. From the undistorted crystal, DFT reached the same energy.", "The remaining notes are on the crystal's structure and ground state.", "Another structure of this formula, one from Alexandria in space group I-42d, lies 13 meV per atom below the crystal.", "The ground state's bands, in r²SCAN+rVV10, touch or overlap only slightly, and that functional can close a real gap."]}, "run_times": {"this_property": ["The learned potential PET-OMat, relaxations of a supercell with a vacancy (47 atoms, 1 defect position): 44 s on 16 vCPUs (AMD EPYC).", "r²SCAN+rVV10 relaxation in a fixed cell, 3 runs (12 k-points): from 53 s (47 atoms, 4 steps) to 76 s (47 atoms, 8 steps) on 16 vCPUs (AMD EPYC), summing to 3.1 min.", "r²SCAN+rVV10 single point, 3 runs: from 15 s (4 atoms, 1,344 k-points) to 4.8 min (47 atoms, 112 k-points) on 16 vCPUs (AMD EPYC), summing to 5.7 min.", "r²SCAN+rVV10 single point (4 atoms, 144 k-points): 9 s on 4 vCPUs (Intel Xeon 6975P-C).", "Together these used 2.6 vCPU-hours.", "Its runs, timed or not, include those on the perfect crystal, but not any shared ones behind its element's energy."]}}